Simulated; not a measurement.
{"series": "The resistance of the (32-51) twin boundary in WC type conductors", "what_changes": "the conductor, and with it any crystal structure and the boundary's lowest form, such as which element lies on its plane", "about": "These values are gathered from the members' own records, and the series may have further members that aren't given here. A pair of members is compared in the methods that have both. The methods disagree on it if two put it in opposite orders, each by more than any stated margin, and it's otherwise too close to tell if one is within that margin. Signs are counted likewise. A percentage is null where the mean size is within the margin. Agreement between methods doesn't show that they're right.", "quantities": [{"quantity": "the specific resistance at 300 K, in fΩ m²", "methods_and_checks": [{"for": ["MoP (WC type)", "TaN (WC type)"], "about": "Landauer transmission from plane-wave DFT, in r²SCAN, PBEsol and LAK (the meta-GGA of Lebeda, Aschebrock and Kümmel), across one flat, ordered boundary that r²SCAN relaxed from potentials' proposals. The resistance leaves out the perfect crystals' ballistic one. We found no usable measurement of the resistance of a boundary or fault in such a compound. On elemental metals' clean boundaries this method missed its lab check, as in earlier studies, since real polycrystals resisted up to several times as much."}, {"for": ["WC (WC type)"], "about": "Landauer transmission from plane-wave DFT, in r²SCAN, PBEsol, LAK (the meta-GGA of Lebeda, Aschebrock and Kümmel) and PBEsol+SOC (with spin–orbit coupling), across one flat, ordered boundary that r²SCAN relaxed from potentials' proposals. The resistance leaves out the perfect crystals' ballistic one. We found no usable measurement of the resistance of a boundary or fault in such a compound. On elemental metals' clean boundaries this method missed its lab check, as in earlier studies, since real polycrystals resisted up to several times as much."}], "members": [{"member": "MoP (WC type)", "r²SCAN": 2.86, "PBEsol": 2.69, "LAK": 3.02}, {"member": "TaN (WC type)", "note": "In r²SCAN, PBEsol and LAK: a crystal has few channels. ", "r²SCAN": 147.0, "PBEsol": 94.3, "LAK": 169.0}, {"member": "WC (WC type)", "note": "Few or none of the search's random starts led straight to this form, so a lower one may well exist.", "r²SCAN": 11.3, "PBEsol": 9.53, "LAK": 13.7, "PBEsol+SOC": 9.84}], "agreement": {"margin": 0.02, "all methods": {"on_each_member's_sign": {"agree": 3, "disagree": 0}, "on_each_pair's_order": {"agree": 3, "disagree": 0}}, "PBEsol against r²SCAN": {"on_each_member's_sign": {"agree": 3, "disagree": 0}, "on_each_pair's_order": {"agree": 3, "disagree": 0}, "mean_difference": -18.2, "mean_absolute_difference_as_percent_of_the_mean_size": 33.9, "mean_absolute_difference_in_changes_between_members_as_percent_of_their_mean_size": 36.4}, "LAK against r²SCAN": {"on_each_member's_sign": {"agree": 3, "disagree": 0}, "on_each_pair's_order": {"agree": 3, "disagree": 0}, "mean_difference": 8.19, "mean_absolute_difference_as_percent_of_the_mean_size": 15.2, "mean_absolute_difference_in_changes_between_members_as_percent_of_their_mean_size": 15.2}}}]}